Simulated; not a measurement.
{"formula": "SrAl2O4", "space_group": "P6_3", "property": "point defect", "of": {"defect": "Cl on O's site", "site": ["O", "6c", 0.2081, 0.418, 0.8214]}, "method": {"name": "HSE06 supercell at one k-point, with the atoms held where r²SCAN left them after a search in PBEsol, and corrected for its size", "program": "VASP 6.6.1, with our DFT code for the band gap and the permittivities, and pydefect 0.10.1 for the correction"}, "notes": ["The remaining notes are on the crystal's structure and ground state.", "A real form can lie above another if it is made at high pressure or temperature. DFT can also misrank two forms, as r²SCAN puts rutile above anatase, and hcp Co above bcc.", "The gap in r²SCAN is typically 20 to 30% too narrow, by our tests."], "caution": "Some of these results are doubtful; see the notes after them.", "structure": {"cell": {"a": 8.905, "c": 8.401}, "sites": [["Sr", "2a", 0, 0, 0], ["Sr", "2b", "1/3", "2/3", 0.0163], ["Sr", "2b", "1/3", "2/3", 0.478], ["Al", "6c", 0.016, 0.3391, 0.3122], ["Al", "6c", 0.0201, 0.3364, 0.7045], ["O", "6c", 0.0935, 0.5514, 0.2397], ["O", "6c", 0.0948, 0.3677, 0.5079], ["O", "6c", 0.1113, 0.231, 0.2202], ["O", "6c", 0.2081, 0.418, 0.8214]], "relaxed_in": "r²SCAN", "starting_structure": "a calculated one from the Materials Project"}, "values": {"host_band_gap_eV": 5.83, "stable_charges": [1, -1], "transition_levels": [{"charges": "+1/-1", "above_valence_band_eV": 4.81, "below_conduction_band_eV": 1.02}]}, "ground_state": {"method": "r²SCAN", "program": "our DFT code", "energy_above_hull_meV_per_atom": 7, "magnetic_order": "none"}, "notes_on_the_results": {"notes": ["Charges from +1 to −1 were calculated, in a supercell of 126 atoms whose images lie 12.2 Å apart. There, at one mean-value k-point, away from Γ, VASP relaxed ten defect structures with PBEsol, and then, with r²SCAN, the best at each charge that the defect held. A relaxation stops, often at its first step in the second functional, once it is predicted to gain under 4 meV more in the first or 8 meV in the second, and that gain is counted. One that runs out of steps may have up to 50 meV left. The size correction (after Kumagai and Oba) uses a static permittivity of 10.0 to 10.1 by axis. Of three sites it is on the one that is lowest at a charge of +1, by 0.16 and 0.29 eV in PBEsol. Its other charges were started only there, and on another site its levels may differ. Of the four sites that O has, only three were calculated.", "VASP then ran HSE06 on three of the defect's structures and on the perfect cell, with the atoms held. Those are the states that were stable in r²SCAN or might become so, and the hybrid hasn't tested any other charge. The valence-band top is the perfect cell's highest level, moved by r²SCAN's step from its k-point to the true top, and the gap of 5.8 eV is HSE06's by our DFT code.", "As the Fermi level rises through the gap, the defect's charge goes from +1 to −1. (+1/−1) lies 4.81 eV above the valence-band top and 1.02 eV below the conduction-band bottom. It takes more than one electron at once (negative U), and there the charge 0 lies 0.68 eV higher.", "Counting from the valence-band top, the study from r²SCAN's energies, in the same gap, has (+1/−1) at 4.81 eV.", "At a charge of +1, it has 2 Al at 2.25 to 2.30 Å and 1 Sr at 2.91 Å, where O had 2 Al at 1.75 Å and 1 Sr at 2.52 Å, and lies 0.5 Å off the site. At a charge of −1, it has 2 Al at 2.59 Å, 7 O at 2.81 to 3.06 Å and 3 Sr at 2.98 Å, where O had 2 Al at 1.75 Å, 1 Sr at 2.52 Å and 2 O at 2.91 to 2.96 Å (of which 1 Al is now 3.39 Å away), and lies 2.3 Å off the site.", "At a charge of −1 the extra electrons spread widely from each of the search's usual starting structures that settled in PBEsol, whose conduction band lies too low. So two distorted starting structures were relaxed again at a k-point where that band lies 0.61 eV higher. The lowest structure that kept those electrons localised was relaxed in r²SCAN at the usual k-point, and kept them there too.", "At a charge of −1 it has moved so far that it is really an interstitial beside a vacancy. Only the nearest neighbours are listed, so longer bonds may be left out.", "HSE06 often makes so wide a gap too narrow, by a few tenths of an eV or, in the widest, by over 2 eV, so levels may lie further from one edge or both than is given, and one just inside the true gap may be missed.", "The remaining notes are on the crystal's structure and ground state.", "The crystal lies 7 meV per atom above another structure of this formula, a measured one (COD 2002284) in space group P2_1."], "on_the_method": {"known_error": "Twenty donors' levels were 0.13 eV from measured ones on average, but the eight deeper than 0.1 eV were 0.3 off and the worst 1.2."}}, "run_times": {"this_property": ["Our DFT code, r²SCAN single point (42 atoms, 3×3×3 k-mesh): 24 s on 4 vCPUs (AMD EPYC).", "Our DFT code, HSE06 single point (42 atoms, 3×3×3 k-mesh): 2.6 min on 16 vCPUs (AMD EPYC).", "Our DFT code, r²SCAN single point with band energies (42 atoms, 4×4×4 k-mesh, bands at 4 k-points): 15 s on 16 vCPUs (AMD EPYC).", "Our DFT code, r²SCAN DFPT Γ-point phonons, permittivity and Born charges with their ground state (42 atoms, 3×3×3 k-mesh, further k-points of its own for the field's response): 3.4 min on 16 vCPUs (AMD EPYC).", "pydefect, finite-size charge corrections, 12 runs: 2 to 3 s each on 4 vCPUs (AMD EPYC), summing to 28 s.", "Its runs, timed or not, include those on the perfect crystal, and the semilocal search for the defect's structures."]}}